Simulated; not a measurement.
{"material": "amorphous SiO₂/largely crystalline HfO₂ with an oxide layer of 50% B and 50% La", "family": "dipole layers between amorphous silica and largely crystalline hafnia", "design": {"dopant": "B", "codopant": "La", "share": 50}, "added_cations_1e14_per_cm2": {"B": 3.63, "La": 3.63}, "method": "Learned potentials made this structure. NEP89 quenched the two films, and PET-MAD relaxed them, and then, with every mass set to 25 u, melted the middle of the stack at 5000 K, held it at 3200 K for 4.5 ps, cooled it to 1400 K in 9 ps and then to 100 K, and relaxed it. r²SCAN at 500 eV (PAW, Γ point, dipole correction) then relaxed it for up to 12 steps, towards 0.12 eV/Å. Atoms tagged 0 stayed where the potentials put them, and those tagged 2 moved as one body. The undoped stacks' and crystalline oxides' values were calculated beforehand in the DFT code, with the same PAW files. A threshold shift is the vacuum step of a blank, which is the same stack with a layer of HfO₂, less this stack's.", "check_against_measurements": "This method missed its check: for six elements, differences between mean shifts were 0.32 V off, where 0.25 was allowed and predicting no change gives 0.44. That supports a large change's direction, and not its size. The other quantities are unchecked.", "limits": "There is no silicon channel, gate metal or fixed charge, and the layer was put at the interface by hand. The potentials have no explicit long-range electrostatics. PET-MAD's energies favour large dipoles more than r²SCAN's do, so it probably exaggerates differences between layers. The slab's free faces can set its gap. The melt's height is fixed by an assumed volume for each oxide, which the added thickness mostly repeats.", "note": "This is one small glass. Its step scatters from glass to glass by 0.6 to 1.2 V, depending on the layer, so only the mean of many is a prediction. A state's shares are as the DFT code divides it among the atoms, and another division would give other shares.", "zero_of_the_shifts": "The blank only adds HfO₂ to HfO₂, which should shift nothing, yet its vacuum step lies 0.26 ± 0.05 V from that of the stack with no layer, for an unknown cause. So the zero of these shifts is unsure by about that much, and those from the blank were mostly more negative than the measured ones.", "threshold_shift_of_all_cells_V": {"mean": -0.439, "standard_error": 0.071, "cells": 127, "mean_from_the_stack_with_no_layer": -0.179}, "r2SCAN": {"vacuum_step_hafnia_less_silica_eV": -1.661, "slab_gap_eV": 4.169, "highest_filled_state_shares": {"Si": 0.0, "O": 0.94, "Hf": 0.03, "La": 0.01, "B": 0.02}, "lowest_empty_state_shares": {"Si": 0.0, "O": 0.4, "Hf": 0.59, "La": 0.01, "B": 0.0}, "threshold_shift_V": -0.122, "largest_force_left_eV_per_angstrom": 0.083, "dopants": {"B": {"effective_coordination_number": 2.93, "oxygen_bond_angstrom": 1.374, "share_of_its_oxygens_on_Si": 0.08, "share_of_its_oxygens_on_Hf": 0.75}, "La": {"effective_coordination_number": 4.82, "oxygen_bond_angstrom": 2.432, "share_of_its_oxygens_on_Si": 0.33, "share_of_its_oxygens_on_Hf": 0.56}}, "Si_O_Si_bridges": 44, "oxygens_on_one_Si": 8, "O_O_bonds": 0}, "structure_from_the_learned_potentials": {"cell_angstrom": [10.5, 10.5, 29.0], "elements": "Si Si Si O O Si O Si O O O O O Si O Si O Si O O O Si O O Si O O O O O Si Si Si O Si Si O Si O O O O Si O Si O O O O O Si Si O O O Si Si O O O Si O O Si O O O O O O O O O O Hf O Hf Hf Hf O O Hf O O O O O O Hf Hf O Hf Hf O O Hf Hf O O Hf Hf Hf O O O Hf O Hf O Hf Hf O O O O O Hf O O Hf O O O O O O O O O O Hf O O O O O Hf O O Hf O O O Hf O La B B O O O O O O O La O La O B La O O B", "tags": "01111111100001010101110111110010001100111110011111000000000100001001011121112222112112211221212212122121211122121112112211112121121122212122222111111111111111111111", "positions_angstrom": [[6.223, 4.49, 6.478], [6.193, 4.282, 9.558], [8.516, 2.68, 10.432], [3.646, 3.041, 12.287], [5.988, 7.348, 13.694], [1.114, 5.732, 10.605], [1.006, 4.981, 9.186], [9.216, 7.337, 11.443], [10.141, 5.979, 11.275], [4.187, 0.811, 5.827], [7.568, 8.087, 5.929], [6.368, 3.982, 8.006], [7.666, 4.291, 5.73], [2.087, 10.471, 15.32], [9.73, 7.758, 7.41], [4.686, 2.289, 11.307], [4.166, 2.169, 8.022], [7.218, 0.813, 12.146], [9.373, 4.705, 7.664], [8.429, 1.951, 11.888], [1.883, 10.141, 13.752], [2.295, 8.977, 12.706], [4.89, 8.663, 6.282], [6.027, 3.112, 15.678], [4.894, 7.338, 12.528], [5.786, 5.796, 9.704], [7.918, 7.189, 10.483], [7.102, 10.374, 10.812], [3.679, 10.112, 8.121], [10.27, 10.38, 7.138], [7.488, 0.15, 9.234], [9.988, 9.17, 8.152], [6.169, 7.696, 6.738], [6.127, 0.39, 8.303], [6.418, 7.253, 9.888], [3.182, 4.571, 12.659], [9.416, 6.224, 5.381], [9.2, 7.764, 5.876], [9.953, 3.259, 10.076], [1.902, 4.882, 11.721], [1.335, 7.72, 12.863], [10.127, 8.535, 10.822], [1.174, 8.585, 10.295], [8.571, 9.499, 8.829], [10.389, 3.931, 8.677], [5.461, 7.844, 11.062], [8.181, 1.619, 9.258], [7.524, 3.946, 10.414], [1.862, 7.118, 10.264], [8.939, 7.514, 13.006], [9.216, 4.729, 6.034], [3.746, 9.859, 6.501], [6.428, 7.874, 8.362], [5.076, 3.48, 5.872], [2.205, 9.547, 5.96], [0.645, 10.102, 5.805], [0.906, 2.618, 6.135], [0.977, 9.071, 8.772], [0.717, 1.18, 5.333], [5.04, 3.421, 10.233], [3.995, 2.358, 6.401], [5.842, 6.102, 6.44], [2.51, 2.918, 6.009], [4.596, 0.791, 8.784], [4.309, 1.0, 10.372], [0.59, 2.769, 7.755], [10.373, 3.712, 5.458], [2.067, 9.577, 11.197], [10.183, 8.895, 5.11], [3.824, 8.504, 12.906], [5.907, 1.792, 12.252], [4.245, 5.797, 12.494], [9.781, 4.584, 22.068], [8.218, 0.651, 20.096], [7.893, 4.557, 18.51], [4.557, 8.327, 19.216], [1.032, 0.449, 22.361], [6.281, 8.358, 23.458], [2.777, 3.111, 23.46], [6.281, 9.832, 22.069], [5.193, 1.108, 16.747], [9.81, 2.203, 19.82], [6.28, 1.859, 21.876], [0.956, 0.616, 20.138], [2.665, 6.046, 18.21], [4.529, 1.814, 23.833], [1.031, 1.82, 23.834], [4.53, 1.301, 20.305], [6.432, 1.751, 19.782], [9.781, 3.113, 23.461], [2.782, 9.834, 22.075], [9.707, 7.315, 19.662], [6.278, 3.11, 23.46], [4.452, 7.734, 16.634], [1.031, 7.068, 23.834], [9.784, 8.362, 23.462], [4.828, 9.754, 17.529], [2.781, 1.862, 21.875], [0.958, 9.92, 16.332], [4.531, 0.448, 22.36], [4.528, 5.696, 22.354], [7.969, 9.82, 18.286], [6.284, 7.108, 21.871], [4.511, 5.963, 20.327], [8.027, 1.815, 23.832], [0.982, 9.945, 18.369], [6.266, 5.763, 18.193], [2.722, 1.792, 19.672], [8.032, 7.065, 23.827], [1.03, 5.701, 22.358], [6.163, 7.043, 19.695], [1.027, 4.262, 23.887], [10.073, 1.038, 18.062], [9.748, 8.838, 18.262], [3.417, 9.537, 15.756], [4.529, 4.256, 23.882], [1.279, 4.485, 18.621], [0.887, 5.897, 20.136], [9.787, 1.864, 21.877], [2.782, 8.36, 23.46], [9.305, 6.186, 17.98], [8.315, 4.806, 16.389], [6.424, 2.801, 17.992], [9.849, 3.714, 18.446], [8.029, 4.257, 23.883], [8.068, 5.855, 20.192], [9.783, 9.834, 22.074], [7.807, 8.298, 19.687], [6.715, 8.964, 16.988], [6.28, 4.581, 22.068], [2.928, 7.202, 19.77], [1.12, 3.107, 20.128], [4.532, 7.063, 23.827], [2.78, 7.111, 21.874], [9.792, 7.114, 21.874], [2.927, 0.118, 18.364], [8.03, 5.696, 22.356], [1.265, 8.356, 19.579], [2.778, 4.584, 22.072], [8.031, 0.446, 22.361], [4.533, 9.504, 23.885], [8.029, 9.506, 23.886], [1.033, 9.51, 23.89], [1.18, 3.202, 15.138], [2.539, 7.186, 15.39], [8.14, 2.925, 14.702], [5.828, 2.306, 16.76], [8.935, 6.022, 16.622], [1.339, 4.53, 16.529], [2.276, 1.557, 15.426], [9.158, 6.982, 15.712], [2.64, 4.456, 14.198], [10.17, 3.97, 14.083], [2.947, 3.29, 18.39], [10.026, 2.085, 15.878], [0.403, 6.346, 14.225], [7.942, 3.164, 20.007], [3.939, 5.379, 16.483], [8.358, 0.562, 16.549], [3.401, 8.098, 15.843], [7.562, 8.563, 14.674], [6.151, 10.498, 18.889], [7.538, 0.172, 13.553], [9.527, 1.198, 16.774]]}, "structure_after_r2SCAN": {"cell_angstrom": [10.5, 10.5, 29.0], "elements": "Si Si Si O O Si O Si O O O O O Si O Si O Si O O O Si O O Si O O O O O Si Si Si O Si Si O Si O O O O Si O Si O O O O O Si Si O O O Si Si O O O Si O O Si O O O O O O O O O O Hf O Hf Hf Hf O O Hf O O O O O O Hf Hf O Hf Hf O O Hf Hf O O Hf Hf Hf O O O Hf O Hf O Hf Hf O O O O O Hf O O Hf O O O O O O O O O O Hf O O O O O Hf O O Hf O O O Hf O La B B O O O O O O O La O La O B La O O B", "tags": "01111111100001010101110111110010001100111110011111000000000100001001011121112222112112211221212212122121211122121112112211112121121122212122222111111111111111111111", "positions_angstrom": [[6.223, 4.49, 6.478], [6.221, 4.274, 9.559], [8.531, 2.682, 10.422], [3.634, 3.008, 12.246], [6.018, 7.273, 13.618], [1.115, 5.707, 10.571], [1.037, 4.956, 9.152], [9.217, 7.298, 11.406], [10.116, 5.938, 11.182], [4.187, 0.811, 5.827], [7.568, 8.087, 5.929], [6.368, 3.982, 8.006], [7.666, 4.291, 5.73], [2.049, 10.326, 15.306], [9.73, 7.758, 7.41], [4.696, 2.246, 11.306], [4.166, 2.169, 8.022], [7.222, 0.789, 12.133], [9.373, 4.705, 7.664], [8.41, 1.946, 11.875], [1.798, 9.992, 13.749], [2.277, 8.866, 12.695], [4.89, 8.663, 6.282], [5.975, 2.951, 15.653], [4.88, 7.281, 12.498], [5.773, 5.778, 9.713], [7.885, 7.198, 10.492], [7.104, 10.356, 10.803], [3.679, 10.112, 8.121], [10.27, 10.38, 7.138], [7.487, 0.151, 9.226], [9.988, 9.17, 8.152], [6.169, 7.696, 6.738], [6.127, 0.39, 8.303], [6.393, 7.243, 9.88], [3.156, 4.524, 12.633], [9.416, 6.224, 5.381], [9.2, 7.764, 5.876], [9.98, 3.231, 10.073], [1.874, 4.846, 11.704], [1.348, 7.58, 12.788], [10.129, 8.505, 10.808], [1.178, 8.555, 10.28], [8.571, 9.499, 8.829], [10.389, 3.931, 8.677], [5.403, 7.827, 11.032], [8.167, 1.624, 9.258], [7.576, 3.976, 10.388], [1.862, 7.088, 10.216], [8.967, 7.438, 12.981], [9.216, 4.729, 6.034], [3.746, 9.859, 6.501], [6.428, 7.874, 8.362], [5.076, 3.48, 5.872], [2.205, 9.547, 5.96], [0.645, 10.102, 5.805], [0.906, 2.618, 6.135], [0.977, 9.071, 8.772], [0.717, 1.18, 5.333], [5.117, 3.361, 10.244], [3.995, 2.358, 6.401], [5.842, 6.102, 6.44], [2.51, 2.918, 6.009], [4.596, 0.791, 8.784], [4.303, 0.972, 10.369], [0.59, 2.769, 7.755], [10.373, 3.712, 5.458], [2.082, 9.514, 11.203], [10.183, 8.895, 5.11], [3.811, 8.425, 12.936], [5.893, 1.736, 12.274], [4.228, 5.741, 12.477], [9.74, 4.384, 22.028], [8.187, 0.466, 20.028], [7.851, 4.364, 18.475], [4.514, 8.117, 19.156], [0.991, 0.248, 22.321], [6.24, 8.157, 23.418], [2.736, 2.91, 23.42], [6.24, 9.631, 22.029], [5.165, 0.923, 16.708], [9.775, 2.03, 19.786], [6.239, 1.658, 21.835], [0.923, 0.421, 20.122], [2.624, 5.861, 18.169], [4.488, 1.614, 23.793], [0.989, 1.619, 23.793], [4.49, 1.131, 20.265], [6.385, 1.562, 19.733], [9.739, 2.912, 23.42], [2.741, 9.634, 22.034], [9.675, 7.136, 19.623], [6.236, 2.909, 23.42], [4.418, 7.552, 16.56], [0.99, 6.867, 23.794], [9.742, 8.161, 23.422], [4.787, 9.571, 17.48], [2.74, 1.661, 21.835], [0.924, 9.767, 16.316], [4.489, 0.247, 22.32], [4.487, 5.495, 22.314], [7.91, 9.632, 18.265], [6.242, 6.907, 21.831], [4.47, 5.763, 20.285], [7.985, 1.614, 23.791], [0.953, 9.771, 18.353], [6.228, 5.581, 18.143], [2.689, 1.608, 19.629], [7.99, 6.864, 23.787], [0.989, 5.5, 22.317], [6.119, 6.842, 19.652], [0.985, 4.061, 23.847], [10.16, 0.936, 18.02], [9.707, 8.689, 18.265], [3.373, 9.377, 15.72], [4.488, 4.055, 23.841], [1.251, 4.296, 18.582], [0.858, 5.705, 20.103], [9.745, 1.663, 21.837], [2.74, 8.159, 23.42], [9.272, 6.024, 17.945], [8.282, 4.654, 16.356], [6.381, 2.62, 17.956], [9.803, 3.552, 18.42], [7.988, 4.056, 23.843], [8.022, 5.656, 20.15], [9.742, 9.633, 22.033], [7.758, 8.099, 19.646], [6.686, 8.825, 16.918], [6.238, 4.381, 22.028], [2.887, 7.006, 19.731], [1.084, 2.92, 20.088], [4.491, 6.862, 23.787], [2.738, 6.91, 21.833], [9.75, 6.913, 21.834], [2.903, -0.069, 18.341], [7.988, 5.496, 22.316], [1.233, 8.161, 19.542], [2.736, 4.383, 22.032], [7.989, 0.245, 22.32], [4.492, 9.304, 23.845], [7.988, 9.305, 23.846], [0.992, 9.309, 23.85], [1.152, 3.043, 15.079], [2.464, 7.046, 15.362], [8.108, 2.784, 14.671], [5.79, 2.126, 16.724], [8.894, 5.869, 16.592], [1.313, 4.335, 16.492], [2.269, 1.41, 15.395], [9.119, 6.83, 15.683], [2.614, 4.362, 14.17], [10.159, 3.85, 14.045], [2.927, 3.115, 18.365], [10.025, 1.923, 15.82], [0.392, 6.221, 14.177], [7.898, 2.973, 19.976], [3.894, 5.185, 16.435], [8.34, 0.477, 16.616], [3.353, 7.937, 15.797], [7.587, 8.483, 14.619], [6.087, 10.295, 18.873], [7.563, 0.144, 13.538], [9.538, 1.083, 16.772]]}, "run_times": ["melt and quench of 2 cells with the learned potential PET-MAD, 64 runs (164 atoms): 2,577 to 6,967 s each on 4 vCPUs (AMD EPYC, Intel Xeon).", "r²SCAN relaxation, 128 runs (164 atoms): 108 to 1,309 s each on 16 vCPUs (AMD EPYC, Intel Xeon).", "HSE06 single point, 4 runs (164 atoms): 462 to 639 s each on 16 vCPUs (AMD EPYC)."]}